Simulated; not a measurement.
{"formula": "HfRhSb", "space_group": "F-43m", "property": "quasiparticle band gap", "method": {"name": "G₀W₀ from r²SCAN with the DFT code's correction for the incomplete basis, without phonons or spin–orbit coupling, but for the values that name the coupling", "program": "The DFT code, with the basis correction from", "known_error": "In our tests on 13 compounds of Ru, Pd, Os, Ir or Pt, G₀W₀ from r²SCAN with the basis correction and the self-energy's diagonal alone missed 8 measured band gaps by 0.1 eV on average (by 13% in the median) and by 0.3 at worst, and was too wide in 5 and too narrow in 3. It lay from 0.12 eV below to 0.54 eV above the 5 measured optical gaps, which excitons can lower, and differed from them by 10% in the median. Spin–orbit coupling was included in those tests. No compound of Rh was in those tests."}, "notes": ["For the gap with spin–orbit coupling, each band edge is moved as the coupling moves it in r²SCAN.", "Coordinates of k are in the reciprocal axes of the conventional cell."], "caution": "The crystal's structure or ground state is in some doubt; see the notes after the results.", "values": {"band_gap_eV": 1.39, "gap_type": "indirect", "valence_top_at": "Γ", "conduction_bottom_at": "X", "least_direct_gap_eV": 2.0, "least_direct_gap_at": "near k = (0.11, 0.06, 0)", "numerical_error_eV": 0.25, "quasiparticle_weight_at_valence_top": 0.78, "quasiparticle_weight_at_conduction_bottom": 0.76, "gap_between_the_same_states_in_r²SCAN_eV": 1.24, "gap_between_the_same_states_with_bare_exchange_eV": 4.7, "band_gap_with_spin_orbit_eV": 1.36, "least_direct_gap_with_spin_orbit_eV": 1.98}, "structure": {"cell": {"a": 6.265}, "sites": [["Hf", "4a", 0, 0, 0], ["Rh", "4c", 0.25, 0.25, 0.25], ["Sb", "4b", 0.5, 0.5, 0.5]], "relaxed_in": "r²SCAN", "starting_structure": "a calculated one from the Open Quantum Materials Database"}, "ground_state": {"method": "r²SCAN", "program": "dft", "energy_above_hull_meV_per_atom": 0, "band_gap_eV": 1.24, "band_gap_with_spin_orbit_eV": 1.21, "magnetic_order": "none"}, "notes_on_the_results": {"notes": ["On 216 k-points, with the screening and the empty bands cut off at 100 eV, G₀W₀'s gap is an unconverged 1.71 eV between the final edge states. Extrapolating the mesh, from 128 and 216 points, changes that by −0.01 eV. The DFT code's own correction for the incomplete basis, taken from two further runs on that finer mesh, one without it and one with it and with the program's own choice of bands and screening cutoff, changes it by −0.31 eV. The numerical error is about ±0.25 eV, mostly from the basis. The basis's share of that error isn't measured for this crystal, but is taken as 40% of the correction, and at least 0.25 eV.", "The compact d levels of Rh converge very slowly with the basis in GW, so where they form a band edge, the gap rests on the DFT code's correction for that basis, and may be off by a few tenths of an eV. Its accuracy isn't established for Rh, where the error may be larger.", "As is usual, this G₀W₀ takes only the self-energy's diagonal, and linearises the quasiparticle equation. The weights Z are from the runs without the basis correction.", "The DFT code gives the quasiparticle levels and their correction for the basis, and our own scripts extrapolate them in k-points and interpolate them onto a denser mesh of k-points.", "The remaining notes are on the crystal's structure and ground state.", "Learned potentials relaxed some other structures of this formula and put them higher, and DFT didn't calculate them, so one may still be lower."]}, "run_times": {"this_property": ["G₀W₀@r²SCAN quasiparticle energies with their ground state, 2 runs (3 atoms, 169 bands, 100 eV screening cutoff): 18 s (128 k-points) and 27 s (6×6×6 k-mesh) on 4 vCPUs (Intel Xeon).", "r²SCAN single point with band energies, 2 runs (3 atoms, 5×5×5 k-mesh): 6 s (bands at 13 k-points) and 6 s (bands at 2 k-points) on 4 vCPUs (Intel Xeon).", "G₀W₀@r²SCAN quasiparticle energies without the basis correction, with their ground state (3 atoms, 6×6×6 k-mesh, 169 bands, 100 eV screening cutoff): 26 s on 4 vCPUs (Intel Xeon).", "G₀W₀@r²SCAN quasiparticle energies with the basis correction, with their ground state (3 atoms, 6×6×6 k-mesh, 130 bands, 100 eV screening cutoff): 33 s on 4 vCPUs (Intel Xeon).", "r²SCAN+SOC single point with band energies (3 atoms, 5×5×5 k-mesh, with a search for the band edges over many further k-points): 11 s on 4 vCPUs (Intel Xeon).", "Together these used 8.5 vCPU-minutes."]}}